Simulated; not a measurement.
{"formula": "KBeVSe3", "space_group": "Cmcm", "property": "refractive index and optical absorption", "method": {"name": "r²SCAN by independent particles, moved to HSE06's gap, without excitons, local fields, phonons or spin–orbit coupling", "program": "dft", "known_error": "We have no test on magnets, and in our tests on 54 other crystals with direct gaps over 1.2 eV, it missed the refractive index measured below the gap by 3% on average."}, "notes": ["HSE06 can open a false gap in a magnetic chalcogenide, pnictide or intermetallic compound of V, Cr, Fe, Co or Ni that is really a metal, or make a real gap far too wide: in one of our tests three times the measured one.", "The onsets share the error of HSE06's gap. In our tests on 44 magnetic insulators of 3d metals, HSE06 missed the measured gap, mostly an edge of absorption, by 0.7 eV on average, and was usually too wide.", "Coordinates of k are in the reciprocal axes of the conventional cell.", "The remaining notes are on the crystal's structure and ground state.", "r²SCAN can choose the wrong magnetic order, or give one to a crystal that really has none."], "caution": "Some of these results are doubtful; see the notes after them.", "structure": {"cell": {"a": 3.7, "b": 14.665, "c": 10.001}, "sites": [["K", "4c", 0, 0.2562, 0.25], ["Be", "4c", 0, 0.5332, 0.25], ["V", "4a", 0, 0, 0], ["Se", "4c", 0, 0.9415, 0.25], ["Se", "8f", 0, 0.3849, 0.5617]], "relaxed_in": "r²SCAN", "starting_structure": "a calculated one from the Open Quantum Materials Database"}, "values": {"refractive_index_at_long_wavelengths": 2.66, "electronic_permittivity": 7.18, "refractive_index_at_589_nm": 2.29, "refractive_index_at_589_nm_by_polarisation": {"along a": 1.84, "along b": 2.45, "along c": 2.57}, "birefringence_at_long_wavelengths": 0.766, "birefringence_at_589_nm": 0.727, "abbe_number": null, "onset_of_direct_absorption_at_1_per_μm_eV": 1.29, "onset_above_band_gap_eV": 0.11, "onset_of_direct_absorption_at_10_per_μm_eV": 1.35, "direct_absorption_at_589_nm_per_μm": 3.4, "efficiency_of_an_ideal_solar_cell_0.5_μm_thick_by_direct_absorption_percent": 29.3}, "ground_state": {"method": "r²SCAN", "program": "dft", "energy_above_hull_meV_per_atom": 16, "magnetic_order": "antiferromagnetic", "kind_of_order_is_decided_in_this_method": false}, "notes_on_the_results": {"notes": ["Every transition is moved up by 0.87 eV, which makes the least direct gap 1.25 eV, as in HSE06. The band gap in HSE06 is 1.17 eV, and without phonons nothing is absorbed between the two.", "The transition across r²SCAN's least direct gap, at the zone-boundary point k = (0, 1, 0.5), is forbidden or nearly so: its Kane energy 2|p|²/m is under 0.01 eV. The first transition at that point whose mean Kane energy is 1 eV or more lies 1.84 eV higher.", "Some polarisation reaches 1 per μm at 1.26 eV, and at 1.53 eV all of them do, a spread of 0.27 eV. By axis, it is first reached at 1.26 eV along a, 1.53 eV along b and 1.45 eV along c.", "Up to 8 eV, the mean ε₂, smoothed by 0.1 eV, has 5 peaks, of which the lowest in energy and the most prominent are 6.4 at 1.5 eV, 4.2 at 3.1 eV, 4.8 at 4.2 eV and 6.3 at 5.2 eV.", "Light of 589 nm lies above the direct gap, so the index there is the real part of a complex one, which we haven't tested and which can change fast with the wavelength. The mean index rises by 0.3806 from 656 to 486 nm, for an Abbe number of 3.4, which doesn't count, since the crystal absorbs at or near those wavelengths.", "The mean indices, the absorption, its onsets and the efficiency are from n and k averaged over the three principal polarisations, whose permittivities are the eigenvalues of the complex tensor. The electronic permittivity is the mean of those eigenvalues in the static limit, and so needn't be the mean index squared. At 589 nm the three polarisations have indices of 1.84, 2.45 and 2.57, and coefficients 4πk/λ of 5.5, 1.7 and 2.9 per μm. Where the polarisations differ much, a real film or powder can be far from their mean, depending on its grains' size and orientation.", "Sunlight (AM1.5G) offers 41.2 mA/cm² above the band gap of 1.17 eV, of which a film 500 nm thick on a mirror, with no reflection at its front, absorbs 36.2 by direct transitions. With only the radiative loss of a perfect absorber with that gap, a film's efficiency would be 29.3%. That is as uncertain as the absorption near the edge.", "The shift exceeds the gap that it corrects, so the strength of the absorption near the edge is uncertain. Where that absorption is strong, the index is uncertain too, even at long wavelengths. A first run for the transitions at the least direct gap, which isn't listed, settled in another electronic state. It was repeated from the ground state's saved density, and its time includes finding that density again. That density is from an SCF without the optical output, with a smearing of 0.05 eV, starting moments of up to 1.85 μB (the ground state's reach 1.85) and the default solver. The listed iterations are the optical run's alone. In a magnet one shift for all transitions is crude, and those within an ion's own shell, which colour many such crystals, are missing.", "The remaining notes are on the crystal's structure and ground state.", "The magnetic order is undecided, since the lowest states are too close to rank with confidence.", "The gap depends on the order: in r²SCAN and on the same k-points, another state, with a net moment of 2.0 μB per formula unit, has a gap that is 0.17 eV narrower.", "Without a U, the gap in r²SCAN of a compound with moments on an open d shell can be several times too narrow."]}, "run_times": {"this_property": ["HSE06 single point with band energies (12 atoms, 24 k-points, bands at 6 k-points, spin-polarised): 82 s on 16 vCPUs (Intel Xeon).", "r²SCAN single point with independent-particle optics (12 atoms, 540 k-points, 133 bands, k·p interpolation between the k-points, spin-polarised): 2.4 min on 16 vCPUs (Intel Xeon).", "r²SCAN single point with independent-particle optics (12 atoms, 540 k-points, 1 k-point for the optics, 26 empty bands, spin-polarised): 27 min on 16 vCPUs (Intel Xeon).", "Together these used 8.3 vCPU-hours."]}}